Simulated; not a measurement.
{"formula": "BaTi8S16", "space_group": "P-3m1", "property": "one free layer's structure and bands, and the energy to peel it off the crystal", "method": {"name": "r²SCAN+rVV10", "program": "dft", "known_error": "In our tests its exfoliation energies lay within the wide scatter of measurements for three crystals and 35% under the one measurement for a fourth, and of gapless layers only graphene has been compared, whose work function it put 0.3 eV too low."}, "notes": ["The layer's values leave out spin–orbit coupling.", "The shortest contact between the crystal's layers is S–S.", "The layer was relaxed with about 14 Å of vacuum between its images, keeping its symmetry, and wasn't tested for distortions or unstable vibrations. Its cell is converged to about 0.3% by its stress, with any steps made between relaxations in fixed cells.", "The space group and the ground state are the bulk crystal's, as are the sizes of the errors in the later notes, though their warnings about the method hold for the layer too."], "structure": {"free_layer": {"layer_group_in_its_standard_setting": "p-3m1", "cell": {"a": 6.827, "b": 6.827, "gamma": 120.0}, "columns": ["element", "x", "y", "height_Å"], "atoms": [["Ba", 0.0, 0.0, 0.0], ["Ti", 0.0, 0.0, -3.893], ["Ti", 0.0034, 0.5017, -3.861], ["Ti", 0.4983, 0.5017, -3.861], ["Ti", 0.4983, 0.9966, -3.861], ["Ti", 0.5017, 0.0034, 3.861], ["Ti", 0.5017, 0.4983, 3.861], ["Ti", 0.9966, 0.4983, 3.861], ["Ti", 0.0, 0.0, 3.893], ["S", 0.1669, 0.3338, -5.261], ["S", 0.1669, 0.8331, -5.261], ["S", 0.6662, 0.8331, -5.261], ["S", 0.6667, 0.3333, -5.232], ["S", 0.3349, 0.1674, -2.418], ["S", 0.8326, 0.1674, -2.418], ["S", 0.8326, 0.6651, -2.418], ["S", 0.3333, 0.6667, -2.402], ["S", 0.6667, 0.3333, 2.402], ["S", 0.1674, 0.3349, 2.418], ["S", 0.1674, 0.8326, 2.418], ["S", 0.6651, 0.8326, 2.418], ["S", 0.3333, 0.6667, 5.232], ["S", 0.3338, 0.1669, 5.261], ["S", 0.8331, 0.1669, 5.261], ["S", 0.8331, 0.6662, 5.261]], "relaxed_in": "r²SCAN+rVV10"}, "bulk_crystal": {"cell": {"a": 6.827, "c": 13.411}, "sites": [["Ba", "1a", 0, 0, 0], ["Ti", "2c", 0, 0, 0.2898], ["Ti", "6i", 0.4983, 0.5017, 0.2877], ["S", "2d", "1/3", "2/3", 0.1788], ["S", "2d", "1/3", "2/3", 0.6102], ["S", "6i", 0.1669, 0.8331, 0.3919], ["S", "6i", 0.1675, 0.8325, 0.82]], "relaxed_in": "r²SCAN+rVV10", "starting_structure": "a guess, made by putting other elements into another crystal's structure, and relaxing or resizing it with learned potentials"}}, "values": {"exfoliation_energy_meV_per_Å2": 23.5, "exfoliation_energy_meV_per_atom": 38, "layer_band_gap_eV": 0.0, "layer_states_at_fermi_level_per_eV_per_atom": 0.45, "layer_work_function_eV": 5.59, "layer_magnetic_order": "none", "layer_thickness_between_outermost_nuclei_Å": 10.52, "layer_strain_when_freed_percent": 0.0, "layer_spacing_in_the_crystal_Å": 13.41, "shortest_contact_between_layers_Å": 3.51}, "ground_state": {"method": "r²SCAN+rVV10", "program": "dft", "energy_above_hull_meV_per_atom": 4, "magnetic_order": "none"}, "run_times": {"this_property": ["r²SCAN+rVV10 single point, 12 runs (25 atoms): from 11 s (64 k-points, cell with vacuum) to 60 s (320 k-points) on 16 vCPUs, summing to 5.8 min.", "r²SCAN+rVV10 relaxation in a fixed cell, 2 runs (25 atoms, 64 k-points, cell with vacuum, 5 steps): 17 s each on 16 vCPUs (AMD EPYC).", "r²SCAN+rVV10 single point with band energies (25 atoms, 64 k-points, bands at 50 k-points, cell with vacuum): 32 s on 16 vCPUs (AMD EPYC).", "Together these used 1.8 vCPU-hours."]}}